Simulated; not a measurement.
{"formula": "Na3InCl6", "space_group": "P-31c", "property": "band gap under pressure", "method": {"name": "r²SCAN+rVV10, from cells of slightly less and more volume with the shape and atoms relaxed, at 0 K", "program": "dft", "known_error": "In our tests of r²SCAN on nine mostly stiff crystals without moments, the gap's dE/d ln V was on average 1.0 eV from the measured one and its dE/dP 7 meV per GPa, though a soft crystal's error per GPa can be many times that."}, "notes": ["The remaining notes are on the crystal's structure and ground state.", "The gap of a halide in r²SCAN+rVV10 is typically 25 to 35% too narrow, by our tests."], "values": {"gap_slope_with_pressure_meV_per_GPa": 73.6, "gap_slope_with_log_volume_eV": -1.69, "least_direct_gap_slope_with_log_volume_eV": -1.3, "hydrostatic_bulk_modulus_GPa": 23.0}, "structure": {"cell": {"a": 6.825, "c": 12.326}, "sites": [["Na", "2a", 0, 0, 0.25], ["Na", "4f", "1/3", "2/3", 0.5377], ["In", "2c", "1/3", "2/3", 0.25], ["Cl", "12i", 0.0444, 0.3608, 0.1279]], "relaxed_in": "r²SCAN+rVV10", "starting_structure": "a calculated one from the Materials Project"}, "ground_state": {"method": "r²SCAN+rVV10", "program": "dft", "energy_above_hull_meV_per_atom": 0, "band_gap_eV": 4.55, "magnetic_order": "none"}, "notes_on_the_results": {"notes": ["With 2% less and more volume (steps of 0.02 in ln V), and the shape and atoms relaxed, the pressure changes by +0.49 and −0.43 GPa, which is a bulk modulus of 23.0 GPa. Each 1% of volume changes a by 0.34% and c by 0.33%.", "The r²SCAN+rVV10 gap changes by +36 meV when squeezed and by −32 meV when stretched, so dE/d ln V is −1.69 eV and dE/dP is 73.6 meV per GPa.", "The least direct gap changes by +28 meV when squeezed and by −24 meV when stretched, so its dE/d ln V is −1.30 eV and its dE/dP is 56.6 meV per GPa."]}, "run_times": {"this_property": ["r²SCAN+rVV10 relaxation in a fixed cell, 5 runs (20 atoms, 75 k-points): from 9 s (1 step) to 17 s (4 steps) on 16 vCPUs (AMD EPYC), summing to 62 s.", "r²SCAN+rVV10 single point with band energies, 3 runs (20 atoms, 32 k-points, bands at 20 k-points): 7 to 8 s each on 16 vCPUs (AMD EPYC), summing to 23 s.", "Together these used 23 vCPU-minutes."]}}